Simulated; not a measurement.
{"material": "amorphous SrTiO₃", "defect": "W in place of Ti", "method": "These results are calculated by density functional theory, in the hybrid HSE06 unless a key names another functional. The film is modelled by 6 periodic cells, with no surface, which were chosen from 8 for a low energy and a wide gap. First the learned potential PET-MAD-S 1.6 quenched them from the melt at about 60 K/ps, with springs to keep hot anions from pairing. r²SCAN then aged each by keeping whichever of over 100 local disturbances lowered it, and r²SCAN+rVV10 relaxed it to zero stress. Plain r²SCAN then relaxed its atoms once more. Each site is a random Ti atom of a cell. The film only relaxes about the defect, and isn't melted or annealed with it, so an impurity that was there during growth may be bonded otherwise. Our plane-wave PAW DFT code relaxed each charge at fixed volume and spin, first in r²SCAN (500 eV) from distorted starts and from the neighbouring charges' structures, and then in HSE06 (450 eV) from the best of those, at Γ. Spin–orbit coupling and zero-point motion are left out. Charged cells have Kumagai and Oba's correction, and vertical levels that of Gake et al., both in our own code, with the film's dielectric constants from perturbation theory in r²SCAN, at Γ in one to three of its cells.", "known_error": "In our tests, mostly on vacancies, H and main-group guests in oxides and nitrides, a site's thermodynamic level in HSE06 moved by 0.05 eV in VASP at the same structures (root mean square), by 0.2 in a cell four times as large, and by 0.2 with 60% more starts, which moved a mean of six sites by 0.1. Most hardly moved, and a few by 1 eV or more. Those starts moved HSE06's vertical levels by 0.4 eV, and formation energies in both HSE06 and r²SCAN by 0.2, apart from two sites in Si₃N₄. Where we compared them, HSE06's gaps of such cells lay from about 1.5 eV under measured ones (SiO₂ and AlN) to about 1 over (Nb₂O₅), so whether a level near an edge is in a real film's gap isn't settled.", "check_against_measurements": "In HSE06, eleven vertical levels in amorphous oxides were 0.9 eV from measured absorption, photoemission and detrapping energies (root mean square), which misses our bar of 0.6, though an absorption also has the attraction that these leave out. The error in a change was 1.2 eV, against 2.1 for predicting none. HSE06's thermodynamic levels in two silicate glasses failed against redox potentials in melts: under 80% of pairs were in order, and changes were worse than predicting none. A melt compensates each charge and these cells don't, and the errors follow the defect's charge, by about 1 eV for each unit.", "definitions": "A level is the Fermi level at which two relaxed charges are equal in energy, whatever barrier lies between them. A vertical level keeps the atoms of its first charge, and has no attraction between electron and hole. Each method's edges are its own highest filled and lowest empty levels of the same cell with nothing added. They can be tail states, and they and the film's own traps can lie on the miscoordinated atoms that a fast quench leaves. U is the level at which a charge gains an electron less that at which it loses one. It is given only at sites where every carrier is on or beside the defect, and the spin on the W changes in both steps with no bond between anions made or broken, so its mean needn't be the difference of the mean levels. A carrier counts as spread if under about half of it lies in a sphere of 15 atoms' volume. So small a cell can't hold a shallow, hydrogen-like state. A state with no unpaired electron is spin-restricted. Each method has its own state of each charge, which is the lowest that it found, except that one with a spread carrier has to be 0.7 eV lower to count, and one with a carrier trapped elsewhere 0.5 eV. Charges that weren't tried can be lower, as the film itself can trap further carriers. A bond is any contact within 0.45 Å of the covalent radii's sum that no third atom bridges at over 80°. Formation energies have the Fermi level at the method's own valence edge, and exchange atoms with bcc W and ω-Ti. They leave out what the glass itself gained, where undoing the defect shows a gain. If the W held all the change, its formal valence would be the charge plus 4.", "charges_tried": ["+2", "+1", "0", "−1"], "sites": 6, "levels": [{"charges": "+2/+1", "above_valence_edge_in_hse06_ev": {"mean": 3.27, "standard_deviation": 0.24, "sites": 6}, "below_conduction_edge_in_hse06_ev": {"mean": 1.53, "standard_deviation": 0.16, "sites": 6}, "above_valence_edge_by_site_in_hse06_ev": [3.16, 3.63, 3.1, 3.48, 3.28, 2.99], "above_valence_edge_in_r2scan_ev": {"mean": 2.59, "standard_deviation": 0.27, "sites": 6}}, {"charges": "+1/0", "above_valence_edge_in_hse06_ev": {"mean": 3.77, "standard_deviation": 0.12, "sites": 6}, "below_conduction_edge_in_hse06_ev": {"mean": 1.03, "standard_deviation": 0.1, "sites": 6}, "above_valence_edge_by_site_in_hse06_ev": [3.71, 3.92, 3.57, 3.8, 3.83, 3.8], "above_valence_edge_in_r2scan_ev": {"mean": 2.96, "standard_deviation": 0.15, "sites": 6}}, {"charges": "0/−1", "above_valence_edge_in_hse06_ev": {"mean": 4.13, "standard_deviation": 0.23, "sites": 6}, "below_conduction_edge_in_hse06_ev": {"mean": 0.68, "standard_deviation": 0.21, "sites": 6}, "above_valence_edge_by_site_in_hse06_ev": [4.26, 4.45, 4.24, 3.97, 4.03, 3.82], "above_valence_edge_where_all_carriers_are_on_or_beside_the_defect_in_hse06_ev": {"mean": 4.24, "standard_deviation": 0.17, "sites": 4}, "above_valence_edge_in_r2scan_ev": {"mean": 3.36, "standard_deviation": 0.17, "sites": 6}, "notes_on_hse06": ["At 2 of the 6 sites a carrier lies mainly on the film's atoms beyond the defect's first neighbours at charge −1, in a trap that the film has anyway or that the defect made."]}], "vertical_levels": [{"from_charge": "+2", "to_charge": "+1", "above_valence_edge_in_hse06_ev": {"mean": 4.31, "standard_deviation": 0.17, "sites": 5}, "below_conduction_edge_in_hse06_ev": {"mean": 0.45, "standard_deviation": 0.12, "sites": 5}, "above_valence_edge_by_site_in_hse06_ev": [4.22, null, 4.23, 4.53, 4.44, 4.14], "notes_on_hse06": ["At 1 of the 6 sites there is no value, as a carrier lay away from the defect, the orbital nearest the gap wasn't the defect's, the changed state wasn't found on it, or a calculation failed. The mean leaves such sites out."]}, {"from_charge": "+1", "to_charge": "+2", "above_valence_edge_in_hse06_ev": {"mean": 1.99, "standard_deviation": 0.17, "sites": 6}, "below_conduction_edge_in_hse06_ev": {"mean": 2.81, "standard_deviation": 0.17, "sites": 6}, "above_valence_edge_by_site_in_hse06_ev": [1.94, 2.12, 1.95, 2.24, 1.92, 1.76]}, {"from_charge": "0", "to_charge": "+1", "above_valence_edge_in_hse06_ev": {"mean": 2.41, "standard_deviation": 0.23, "sites": 6}, "below_conduction_edge_in_hse06_ev": {"mean": 2.39, "standard_deviation": 0.18, "sites": 6}, "above_valence_edge_by_site_in_hse06_ev": [2.2, 2.82, 2.18, 2.41, 2.4, 2.47]}, {"from_charge": "−1", "to_charge": "0", "above_valence_edge_in_hse06_ev": {"mean": 3.16, "standard_deviation": 0.32, "sites": 4}, "below_conduction_edge_in_hse06_ev": {"mean": 1.69, "standard_deviation": 0.39, "sites": 4}, "above_valence_edge_by_site_in_hse06_ev": [3.09, 3.49, 3.31, null, 2.74, null], "notes_on_hse06": ["At 2 of the 6 sites there is no value, as a carrier lay away from the defect, the orbital nearest the gap wasn't the defect's, the changed state wasn't found on it, or a calculation failed. The mean leaves such sites out."]}], "u_by_charge_in_hse06_ev": {"+1": {"mean": 0.5, "standard_deviation": 0.19, "sites": 6}, "0": {"mean": 0.48, "standard_deviation": 0.2, "sites": 4}}, "states_in_hse06": [{"charge": "+2", "sites_where_it_is_the_lowest_of_the_charges_tried_somewhere_in_the_gap": 6, "sites_by_unpaired_electrons": {"0": 6}, "bonds_of_the_added_W": {"O": {"mean_number": 5.5, "mean_length_angstrom": 1.91}}, "formation_energy_in_r2scan_ev": {"mean": -0.66, "standard_deviation": 0.38, "sites": 6}}, {"charge": "+1", "sites_by_where_its_carriers_lie": {"on or beside the defect": 6}, "sites_where_it_is_the_lowest_of_the_charges_tried_somewhere_in_the_gap": 6, "sites_by_unpaired_electrons": {"1": 6}, "sites_by_element_with_most_spin": {"W": 6}, "spin_on_the_added_W_where_the_state_has_unpaired_electrons": {"mean": 0.68, "standard_deviation": 0.01, "sites": 6}, "bonds_of_the_added_W": {"O": {"mean_number": 5.2, "mean_length_angstrom": 1.93}}, "formation_energy_in_r2scan_ev": {"mean": 1.93, "standard_deviation": 0.19, "sites": 6}}, {"charge": "0", "sites_by_where_its_carriers_lie": {"on or beside the defect": 6}, "sites_where_it_is_the_lowest_of_the_charges_tried_somewhere_in_the_gap": 6, "sites_by_unpaired_electrons": {"0": 4, "2": 2}, "sites_by_element_with_most_spin": {"W": 2}, "spin_on_the_added_W_where_the_state_has_unpaired_electrons": {"mean": 1.26, "standard_deviation": 0.08, "sites": 2}, "bonds_of_the_added_W": {"O": {"mean_number": 5.2, "mean_length_angstrom": 1.97}}, "formation_energy_in_r2scan_ev": {"mean": 4.89, "standard_deviation": 0.24, "sites": 6}}, {"charge": "−1", "sites_by_where_its_carriers_lie": {"on or beside the defect": 4, "some trapped elsewhere in the film": 2}, "sites_where_it_is_the_lowest_of_the_charges_tried_somewhere_in_the_gap": 6, "sites_by_unpaired_electrons": {"1": 5, "3": 1}, "sites_by_element_with_most_spin": {"W": 4, "Ti": 2}, "the_guests_spin_and_bonds_are_of": "the 4 of these sites with no carrier elsewhere", "spin_on_the_added_W_where_the_state_has_unpaired_electrons": {"mean": 0.84, "standard_deviation": 0.14, "sites": 4}, "bonds_of_the_added_W": {"O": {"mean_number": 4.8, "mean_length_angstrom": 1.99}}, "formation_energy_in_r2scan_ev": {"mean": 8.25, "standard_deviation": 0.32, "sites": 6}}], "film": {"cells": 6, "atoms_in_a_cell": {"O": 63, "Sr": 21, "Ti": 21}, "atoms_of_all_its_cells_by_number_of_bonds_in_r2scan": {"O": {"2": 2, "3": 56, "4": 251, "5": 65, "6": 4}, "Sr": {"4": 1, "5": 1, "6": 40, "7": 49, "8": 28, "9": 6, "11": 1}, "Ti": {"4": 16, "5": 76, "6": 34}}, "density_in_r2scan_rvv10_g_per_cm3": 4.22, "static_dielectric_constant_in_r2scan": 15.33, "electronic_dielectric_constant_in_r2scan": 3.77, "gap_in_hse06_ev": 4.81, "gap_in_r2scan_ev": 3.46, "cells_found_to_trap_one_hole_stably_with_nothing_added_in_hse06": "6 of 6", "level_of_that_hole_above_valence_edge_in_hse06_ev": {"mean": 0.97, "standard_deviation": 0.1, "sites": 6}, "cells_found_to_trap_one_electron_stably_with_nothing_added_in_hse06": "6 of 6", "level_of_that_electron_above_valence_edge_in_hse06_ev": {"mean": 4.03, "standard_deviation": 0.15, "sites": 6}}, "run_times": ["a batch of r²SCAN relaxations in our DFT code, 102 runs (105 atoms): 13 to 1,012 s each on 16 vCPUs (AMD EPYC).", "a batch of HSE06 relaxations in our DFT code, 41 runs (105 atoms): 49 to 1,545 s each on 16 vCPUs (AMD EPYC).", "a batch of HSE06 single points in our DFT code, 6 runs (105 atoms): 214 to 475 s each on 16 vCPUs (AMD EPYC)."]}